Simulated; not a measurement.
{"property": "XPS core-level shifts at a defect", "host": "monoclinic HfO₂", "formula": "HfO2", "space_group": "P2_1/c", "defect": "Zr on a site of Hf next to an interstitial Cu", "symbol": "Zr_Hf–Cu_i(-1)", "charge": -1, "series": ["Core-level shifts of Cu in monoclinic HfO₂", "Core-level shifts of Zr in monoclinic HfO₂", "Core-level shifts of the host's atoms around a guest on a site of Hf next to an interstitial Cu in monoclinic HfO₂"], "method": "Every value is calculated by DFT, and not measured, in the plane-wave PAW program VASP 6.6.1. The cell has 144 sites, on a lattice from r²SCAN in our DFT code, with one mean-value k-point, a cutoff of 410 eV, a finer grid for the density than usual and the PAW files Cu, Hf_sv_GW, O and Zr_sv. The start is the lowest state of this charge in an earlier search of many sites, shapes and spins, in r²SCAN and HSE06. Its relaxation is in the meta-GGA r²SCAN, as a closed shell. That state's bonds, charges and core levels are used to choose at most three atoms, within 5.5 Å of the defect. On that structure, r²SCAN, the screened hybrid HSE06 and the GGA PBEsol give each one's binding energy as the difference of two total energies (ΔSCF), without and with a whole core hole. Its electron leaves the cell, the valence electrons relax, and the atoms and the other core electrons are held. The hole has no spin, and there is no spin–orbit coupling. Such an energy holds a constant of the PAW file, so only its shift is given, from a reference in the same supercell. Our own code aligns each cell with the perfect one by its far atoms' core levels, and takes out the potential of a charged defect's images, as Kumagai and Oba's point charges (Phys. Rev. B 89, 195205) in the crystal's calculated static permittivity. Bader charges are from critic2, with the smooth valence density summed in the whole density's basins, so they can differ from all-electron ones. The warm-ups start from neutral atoms' density, which in a charged cell draws a harmless warning from VASP's mixer (BRMIX).", "definitions": "A positive shift is to a higher binding energy. It's that between two peaks of one sample, with one Fermi level, in the limit of few defects. A defect that moves the Fermi level also moves all the peaks together, which isn't counted. A charged defect's own potential is counted, with no screening by free carriers or by a nearby defect of the other sign. The initial-state part is from the Kohn–Sham core level in the ground state, and the screening part is the rest, which is negative where the electrons screen the hole better than at the reference. The final state is the one that an SCF with a closed shell reached, and there are no satellites, widths or intensities. Few atoms lie beside a dilute defect, so a shift doesn't show that its peak could be seen. A small v is a vacancy.", "lab_check": "This method missed its lab check, whose mark was a mean miss of 25%. On 36 shifts of a host's atom with one or two known bonds changed, r²SCAN's mean miss was 0.63 eV, or 56% of the measured shifts' mean size (59% in HSE06 and 52% in PBEsol). Of the 34 that were measured at 0.3 eV or more, it gave 33 the right sign and 1 almost no shift, but it gave the smaller shift of Si–H in silicon the wrong sign. All are lines of O, C, Si, Ge or As, so no metal's line was checked, and none was measured at a lone defect in a bulk crystal. They are of the same bond at a surface, at an interface or in a film, where its strain, screening and charge differ. Our shift was too large in 13 of the 14 where our defect was charged (mostly O–H), and too small in 15 of the 22 where it was neutral. On 6 shifts between two forms of a guest, mostly in heavily doped or implanted samples, r²SCAN's mean miss was 2.55 eV (89%), with every sign right. Most of that miss is from two shifts in SiO₂ between forms of opposite charge, which it made about 2.5 times too large.", "known_error": "In our tests in r²SCAN, a cell about twice as large moved 35 shifts at 16 charged defects by a mean 0.02 eV (1.5% of their mean size) and at most 0.08, and 12 shifts at 6 neutral ones by a mean 0.04 eV (6%) and at most 0.15, at a deep defect in silicon. A cutoff of 600 eV with harder PAW files for the light elements moved 20 shifts by a mean 0.01 eV (0.7%). Like atoms' core levels in the perfect cells differ by up to 0.04 eV, and mostly by under 0.01, so a shift of under 0.1 eV means little. Searching 61 defects again, with three times the random moves, found a lower state at 7 of their 183 stable charges (4%).", "lines": [{"line": "Cu 2p", "atom": "Cu1", "which": "the defect's own Cu", "neighbours_in_r²SCAN": "4 O at 1.95 to 2.38 Å, 4 Hf at 2.54 to 2.81 Å and 1 Zr at 2.58 Å", "Bader_charge_in_r²SCAN_e": 0.01, "against": "the line of Cu_Hf(-3) in the same crystal", "shift_eV": {"r²SCAN": 2.42, "HSE06": 2.4, "PBEsol": 2.29}, "agreement_between_methods": "The three methods agree on the sign. They span 0.13 eV, or 5% of their mean size.", "parts_in_r²SCAN_eV": {"initial_state": 3.13, "screening": -0.71}, "alignment_and_images_included_in_r²SCAN_eV": 0.57, "reference_sites_in_r²SCAN": [{"neighbours": "4 O at 1.96 to 2.48 Å", "Bader_charge_e": 0.78}]}, {"line": "Zr 3d", "atom": "Zr2", "which": "the defect's own Zr", "neighbours_in_r²SCAN": "7 O at 2.12 to 2.30 Å and 1 Cu at 2.58 Å", "Bader_charge_in_r²SCAN_e": 2.43, "against": "the line of Zr_Hf(0) in the same crystal", "shift_eV": {"r²SCAN": -1.49, "HSE06": -1.77, "PBEsol": -1.32}, "agreement_between_methods": "The three methods agree on the sign. They span 0.45 eV, or 29% of their mean size.", "parts_in_r²SCAN_eV": {"initial_state": -0.81, "screening": -0.68}, "alignment_and_images_included_in_r²SCAN_eV": -0.09, "reference_sites_in_r²SCAN": [{"neighbours": "7 O at 2.05 to 2.26 Å", "Bader_charge_e": 2.67}]}, {"line": "O 1s", "atom": "O4", "which": "the O whose bonds the defect changes most, or one of several such, which is on or near a site of its own, 2.0 Å from the nearest part of the defect", "neighbours_in_r²SCAN": "1 Cu at 2.02 Å, 2 Hf at 2.08 to 2.15 Å, 1 Zr at 2.17 Å and 1 O at 2.55 Å", "Bader_charge_in_r²SCAN_e": -1.27, "against": "the line of O on the same kind of site in the perfect crystal", "shift_eV": {"r²SCAN": -0.42, "HSE06": -0.43, "PBEsol": -0.34}, "shift_from_the_mean_line_of_all_its_sites_eV": {"r²SCAN": -0.66, "HSE06": -0.69, "PBEsol": -0.57}, "agreement_between_methods": "The three methods agree on the sign. They span 0.09 eV, or 23% of their mean size.", "parts_in_r²SCAN_eV": {"initial_state": 0.02, "screening": -0.44}, "alignment_and_images_included_in_r²SCAN_eV": -0.07, "reference_sites_in_r²SCAN": [{"share": 0.5, "neighbours": "4 Hf at 2.14 to 2.25 Å", "Bader_charge_e": -1.36, "shift_from_the_mean_eV": 0.24}, {"is_this_atom's": true, "share": 0.5, "neighbours": "3 Hf at 2.04 to 2.14 Å", "Bader_charge_e": -1.3, "shift_from_the_mean_eV": -0.24}]}], "structure_in_r²SCAN": {"shape": "One Cu lies between the sites, with 4 O at 1.95 to 2.38 Å, 4 Hf at 2.54 to 2.81 Å and 1 Zr at 2.58 Å. One Zr lies on a 7-fold site of Hf, with 7 O at 2.12 to 2.30 Å and 1 Cu at 2.58 Å. Those two atoms are 2.58 Å apart.", "largest_force_eV_per_Å": 0.03, "triplet_above_the_closed_shell_at_this_structure_and_k_point_eV": 1.51, "nearest_and_most_shifted_atoms": {"columns": "atom, x, y and z (Å from the defect's middle), Bader charge (e), and initial-state shift (eV; Cu 2p, Hf 4f, O 1s and Zr 3d) from its own site in the perfect crystal, or for one of the defect's own atoms from its reference", "rows": ["Cu1 -0.297 1.249 -0.099 +0.01 +3.13", "Zr2 0.297 -1.249 0.099 +2.43 -0.81", "O3 -1.479 2.797 -0.026 -1.30 +0.44", "O4 -1.175 -0.065 1.161 -1.27 +0.02", "O5 -1.442 -2.429 -0.137 -1.29 -0.29", "O6 -0.379 -0.842 -1.885 -1.29 -0.20", "O7 0.962 -2.797 1.614 -1.36 -0.29", "O8 2.102 -0.262 -0.882 -1.36 -0.51", "O9 1.402 -2.908 -1.024 -1.36 -0.26", "O10 1.398 -0.256 1.852 -1.36 -0.15", "O11 1.496 2.455 -1.071 -1.35 -0.30", "O12 0.883 2.415 1.610 -1.37 -0.04", "Hf13 0.752 0.839 -2.381 +2.47 -0.67", "Hf14 -2.749 1.226 0.719 +2.59 -0.10", "Hf15 0.328 3.927 0.183 +2.62 -0.09", "O16 -0.996 1.938 -2.692 -1.31 -0.14", "Hf17 2.436 1.242 0.570 +2.57 -0.42", "Hf18 2.943 -1.769 -2.022 +2.65 -0.48", "O19 3.713 2.758 -0.098 -1.30 -0.41", "Hf20 3.002 3.436 -2.028 +2.63 -0.44"]}, "references": {"Cu_Hf(-3)": "One Cu lies 0.73 Å from a 7-fold site of Hf, with 4 O at 1.96 to 2.48 Å.", "Zr_Hf(0)": "One Zr lies on a 7-fold site of Hf, with 7 O at 2.05 to 2.26 Å."}, "primitive_cell_Å": ["5.1136 0.0000 -0.0068", "0.0000 5.1816 0.0000", "-0.8647 0.0000 5.2237"], "supercell_matrix": [[-1, 2, -1], [1, 2, 1], [2, -1, -1]], "nearest_image_Å": 12.4}, "run_times": ["r²SCAN relaxation in VASP, with core levels and a triplet's single point, 3 runs (144 to 145 atoms): 534 to 3,014 s each on 16 vCPUs (AMD EPYC, Intel Xeon).", "r²SCAN relaxation of the perfect cell in VASP, with core levels (144 atoms): 401 s on 16 vCPUs (AMD EPYC).", "r²SCAN single point in VASP, and its Bader charges in critic2, 4 runs (144 to 145 atoms): 386 to 741 s each on 16 vCPUs (AMD EPYC, Intel Xeon).", "r²SCAN single points without a core hole and with each, in VASP, from a semilocal warm-up, 4 runs (144 to 145 atoms): 464 to 3,370 s each on 16 vCPUs (AMD EPYC, Intel Xeon).", "HSE06 single point without a core hole, in VASP, from a semilocal warm-up, 4 runs (144 to 145 atoms): 1,418 to 2,649 s each on 16 vCPUs (AMD EPYC, Intel Xeon).", "HSE06 single point with a core hole, in VASP, from a semilocal warm-up, 7 runs (144 to 145 atoms): 1,078 to 2,500 s each on 16 vCPUs (AMD EPYC, Intel Xeon).", "PBEsol single points without a core hole and with each, in VASP, from a semilocal warm-up, 4 runs (144 to 145 atoms): 275 to 1,461 s each on 16 vCPUs (AMD EPYC).", "PBEsol single point without a core hole, in VASP, from a semilocal warm-up (144 atoms): 178 s on 16 vCPUs (AMD EPYC)."]}